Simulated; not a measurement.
{"formula": "V6O13", "space_group": "Fmmm", "property": "phonon spectrum", "method": {"name": "harmonic phonons by finite displacements in r²SCAN+U", "program": "Our DFT code for the forces and phonopy 4.13 for the interpolation, with our own scripts for the force constants and sums", "known_error": "In our tests of r²SCAN, 11 of 136 crystals with a measured structure had an imaginary mode, and in 7 crystals whose lowest mode was at 20i to 73i cm⁻¹, VASP's lay within 9 cm⁻¹ of it."}, "notes": ["The force constants are from frozen waves at 5 distinct wavevectors, on a superlattice that is at least 7 Å across.", "The electrons are smeared by 0.15 eV, which weakens any anomaly that comes from the Fermi surface.", "The zone's boundary is listed only where a wave doubles the cell.", "r²SCAN can invent an imaginary mode in a magnetic metal: in our test it gave a stable ferromagnet (hcp Co) a large one, in two programs.", "The k-points can move a metal's low modes far: in our tests a denser mesh raised one by half in one metal, and made a large imaginary one real in another.", "The spectrum is that of this magnetic state, and weak moments that the real metal lacks could hide an instability.", "The dispersion's lines are in the reciprocal axes of the conventional cell, and run from Γ up to the wave that doubles the primitive cell. A point with * is interpolated, which is least sure for the lowest branches, and can make a real mode imaginary. On a superlattice under 10 Å across, a low mode with * can be off by half or more, as one was in our test of HfVGe.", "A negative frequency is an imaginary one.", "Wavevectors q are in the reciprocal axes of the conventional cell. After ≡ comes the shortest equivalent one.", "The remaining notes are on the crystal's structure and ground state.", "A real form can lie above another if it is made at high pressure or temperature. DFT can also misrank two forms, as r²SCAN puts rutile above anatase, and hcp Co above bcc.", "r²SCAN+U can choose the wrong magnetic order, or give one to a crystal that really has none.", "A U can give moments to a compound with one d electron that really has none, as it does the metal SrVO₃, and VO₂, whose ions really pair."], "caution": "Some of these results are doubtful; see the notes after them.", "structure": {"cell": {"a": 3.68, "b": 11.823, "c": 19.859}, "sites": [["V", "8h", 0, 0.1484, 0], ["V", "16m", 0, 0.1472, 0.1819], ["O", "4a", 0, 0, 0], ["O", "8h", 0, 0.3209, 0], ["O", "8i", 0, 0, 0.1972], ["O", "16m", 0, 0.1517, 0.0993], ["O", "16m", 0, 0.1769, 0.2983]], "relaxed_in": "r²SCAN+U (U = 1 eV on V)", "starting_structure": "a calculated one from the Materials Project"}, "values": {"has_imaginary_modes": true, "most_imaginary_frequency_cm-1": -592, "most_imaginary_at": "q = (1/2, 1/2, 1/2)", "highest_frequency_cm-1": 905, "optical_frequencies_at_gamma_cm-1": [-141, -69, 98, 103, 128, 156, 160, 161, 164, 164, 179, 193, 212, 213, 223, 231, 271, 277, 278, 279, 306, 310, 315, 324, 326, 330, 344, 360, 365, 382, 384, 394, 402, 403, 414, 429, 431, 439, 457, 461, 466, 489, 506, 507, 516, 551, 565, 595, 615, 679, 854, 875, 881, 905], "frequencies_at_zone_boundary_cm-1": {"q = (1/2, 1/2, 1/2)": [-592, -385, -381, -125, 122, 133, 146, 148, 156, 162, 173, 176, 196, 200, 219, 220, 245, 248, 261, 272, 296, 301, 318, 322, 338, 341, 343, 354, 354, 368, 380, 383, 388, 394, 398, 409, 412, 421, 431, 432, 452, 460, 462, 485, 485, 496, 504, 510, 512, 663, 664, 681, 683, 866, 873, 880, 886], "q = (0, 0, 1)": [-149, 13, 52, 57, 71, 74, 85, 97, 150, 160, 162, 173, 178, 181, 186, 187, 211, 217, 261, 267, 282, 288, 289, 314, 314, 315, 324, 325, 330, 335, 360, 371, 383, 390, 395, 395, 400, 401, 422, 431, 446, 455, 460, 466, 489, 496, 506, 519, 550, 565, 595, 615, 679, 862, 873, 888, 894], "q = (0, 1, 0)": [-141, -78, 67, 78, 92, 105, 124, 133, 155, 176, 181, 190, 194, 208, 210, 210, 223, 224, 236, 260, 273, 290, 293, 303, 305, 308, 314, 315, 325, 343, 345, 360, 363, 366, 375, 392, 394, 407, 412, 416, 418, 438, 438, 459, 467, 473, 475, 486, 532, 557, 598, 618, 680, 860, 872, 891, 894], "q = (1, 0, 0) ≡ (0, 1, 1)": [-138, -80, 66, 95, 102, 104, 114, 139, 159, 166, 176, 177, 182, 194, 213, 231, 236, 253, 258, 258, 281, 282, 294, 302, 303, 309, 313, 315, 321, 339, 343, 350, 357, 374, 376, 380, 406, 407, 409, 418, 418, 429, 432, 458, 471, 472, 475, 485, 530, 557, 598, 617, 680, 870, 880, 883, 886]}, "dispersion_cm-1": {"(ζ, 0, 0)": {"ζ = 0": [-141, -69, 0, 0, 0, 98, 103, 128, 156, 160, 161, 164, 165, 179, 193, 212, 213, 223, 231, 271, 277, 278, 279, 306, 310, 315, 324, 326, 330, 344, 360, 365, 382, 384, 394, 402, 403, 414, 429, 431, 439, 457, 461, 466, 489, 506, 507, 516, 551, 565, 595, 615, 679, 854, 875, 881, 905], "ζ = 1/2*": [-583, -392, -371, -214, 122, 135, 143, 154, 165, 175, 179, 179, 180, 207, 214, 214, 238, 240, 267, 277, 292, 297, 310, 321, 344, 347, 351, 353, 358, 358, 368, 395, 395, 396, 397, 410, 433, 434, 443, 444, 450, 452, 460, 462, 479, 487, 500, 515, 516, 662, 672, 674, 682, 867, 873, 879, 887], "ζ = 1": [-138, -80, 66, 95, 102, 104, 114, 139, 159, 166, 176, 177, 182, 194, 213, 231, 236, 253, 258, 258, 281, 282, 294, 302, 303, 309, 313, 315, 321, 339, 343, 350, 357, 374, 376, 380, 406, 407, 409, 418, 418, 429, 432, 458, 471, 472, 475, 485, 530, 557, 598, 617, 680, 870, 880, 883, 886]}, "(0, ζ, 0)": {"ζ = 0": [-141, -69, 0, 0, 0, 98, 103, 128, 156, 160, 161, 164, 165, 179, 193, 212, 213, 223, 231, 271, 277, 278, 279, 306, 310, 315, 324, 326, 330, 344, 360, 365, 382, 384, 394, 402, 403, 414, 429, 431, 439, 457, 461, 466, 489, 506, 507, 516, 551, 565, 595, 615, 679, 854, 875, 881, 905], "ζ = 1/2*": [-122, -101, 43, 52, 67, 113, 130, 140, 141, 154, 168, 182, 188, 197, 200, 211, 213, 227, 236, 254, 263, 283, 284, 303, 309, 311, 316, 325, 330, 354, 361, 370, 370, 380, 385, 387, 395, 402, 424, 426, 427, 450, 453, 458, 479, 481, 498, 507, 538, 561, 596, 617, 680, 857, 874, 884, 901], "ζ = 1": [-141, -78, 67, 78, 92, 105, 124, 133, 155, 176, 181, 190, 194, 208, 210, 210, 223, 224, 236, 260, 273, 290, 293, 303, 305, 308, 314, 315, 325, 343, 345, 360, 363, 366, 375, 392, 394, 407, 412, 416, 418, 438, 438, 459, 467, 473, 475, 486, 532, 557, 598, 618, 680, 860, 872, 891, 894]}, "(0, 0, ζ)": {"ζ = 0": [-141, -69, 0, 0, 0, 98, 103, 128, 156, 160, 161, 164, 165, 179, 193, 212, 213, 223, 231, 271, 277, 278, 279, 306, 310, 315, 324, 326, 330, 344, 360, 365, 382, 384, 394, 402, 403, 414, 429, 431, 439, 457, 461, 466, 489, 506, 507, 516, 551, 565, 595, 615, 679, 854, 875, 881, 905], "ζ = 1/2*": [-146, -43, 34, 38, 60, 84, 90, 109, 157, 158, 162, 164, 180, 183, 189, 190, 215, 217, 262, 264, 271, 284, 285, 308, 315, 317, 323, 324, 328, 346, 360, 363, 383, 386, 394, 400, 402, 410, 424, 431, 443, 456, 461, 466, 489, 500, 508, 517, 551, 565, 595, 615, 679, 857, 878, 880, 901], "ζ = 1": [-149, 13, 52, 57, 71, 74, 85, 97, 150, 160, 162, 173, 178, 181, 186, 187, 211, 217, 261, 267, 282, 288, 289, 314, 314, 315, 324, 325, 330, 335, 360, 371, 383, 390, 395, 395, 400, 401, 422, 431, 446, 455, 460, 466, 489, 496, 506, 519, 550, 565, 595, 615, 679, 862, 873, 888, 894]}}, "density_of_states": {"bin_width_cm-1": 50, "percent_of_modes": [0, 2, 5, 10, 8, 9, 11, 12, 11, 8, 3, 2, 2, 3, 0, 0, 0, 7, 0], "percent_imaginary": 5.8}, "mean_frequency_cm-1": null, "zero_point_energy_meV_per_atom": null, "vibrational_entropy_J_per_K_mol_atoms": null, "isochoric_heat_capacity_J_per_K_mol_atoms": null}, "ground_state": {"method": "r²SCAN+U", "program": "our DFT code", "energy_above_hull_meV_per_atom": 14, "magnetic_order": "antiferromagnetic", "kind_of_order_is_decided_in_this_method": false}, "notes_on_the_results": {"notes": ["The imaginary modes weren't calculated again with more k-points, although too few can make one where the bands are steep.", "There are imaginary modes at 5 of the 5 wavevectors that were calculated. The lowest calculated mode is 592i cm⁻¹ at q = (1/2, 1/2, 1/2). It has 85% of its kinetic energy on O and 15% on V. O moves furthest. So the crystal, as calculated, would distort at 0 K.", "The sums over the modes don't count as values, since they need every mode to be real. With every imaginary mode, which is 5.8% of all, taken as a real one of the same size, the sums over the zone give a mean frequency of 379 cm⁻¹, a zero-point energy of 70.5 meV per atom, and at 298 K an entropy of 17.0 and a heat capacity of 18.7 J/(K·mol of atoms). The lowest gap in the spectrum runs from 699 to 854 cm⁻¹.", "It's calculated as a metal, without LO–TO splitting, so if the real crystal has a gap, the top of each band of modes may be too low.", "The forces are those of its calculated antiferromagnetic order at 0 K.", "The remaining notes are on the crystal's structure and ground state.", "The crystal lies 14 meV per atom above another structure of this formula, a measured one (COD 1542187) in space group C2/m.", "The magnetic order is undecided, since the lowest states are too close to rank with confidence.", "The crystal comes out as a metal with its U, which suits insulators: a U favours moments, and an order of charges or orbitals that would open a gap can be missed."]}, "run_times": {"this_property": ["Our DFT code, r²SCAN+U single point, 82 runs (spin-polarised): from 40 s (38 atoms, 108 k-points) to 12 min (76 atoms, 54 k-points) on 16 vCPUs, summing to 5.5 h.", "phonopy, phonon spectrum and thermal properties from given force constants (19 atoms): 3 s on 4 vCPUs (Intel Xeon).", "phonopy, phonon density of states from given force constants (19 atoms): 2 s on 4 vCPUs (AMD EPYC).", "phonopy, phonon dispersion from given force constants (19 atoms): 2 s on 4 vCPUs (AMD EPYC).", "Together these used 88 vCPU-hours."]}}